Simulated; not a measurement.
{"formula": "Y2CoRh", "space_group": "P4/mmm", "property": "magnetic ground state among collinear orders", "method": {"name": "r²SCAN", "program": "dft", "known_error": "On metals of V to Ni other than oxides and halides in our tests, it told rightly whether a magnet has a net moment or is an antiferromagnet in 82 of 96, made strong magnets' net moments 14% too large on average, and gave moments to 13 of 22 that have no magnetic order. Its competing phases and elements may have used any of our builds. Put on one zero, their energies agreed within 0.13 meV per atom in nine of ten, but about one magnetic run in fifty ended in another state."}, "notes": ["The moments are spins alone, and a site's is that within a sphere whose radius is about 0.4 of its atom's shortest bond.", "r²SCAN puts the magnetic metals Cr, Fe and Co too low in energy beside many of their compounds, so one that has been made can seem unstable, most of all where that element is among its competing phases.", "Plain r²SCAN's moments in the antiferromagnetic metals that we tested were about right where the measured ones are large, but 1 to 2 μB too high where those are about 2 μB or less. Plain r²SCAN also gives moments, small or large, to many metals that have no magnetic order."], "caution": "Some of these results are doubtful; see the notes after them.", "values": {"magnetic_order": "antiferromagnetic", "kind_of_order_is_decided_in_this_method": true, "net_moment_μB_per_formula_unit": 0.0, "site_moments_μB": {"Co": [1.49, -1.49]}, "list_of_orders": [{"order": "the ground state's order (spins opposed in none of the Co–Co pairs at 3.40 Å and all at 4.82 Å)", "energy_meV_per_magnetic_atom": -94}, {"order": "spins opposed in all of the Co–Co pairs at 3.40 Å and none at 4.82 Å", "energy_meV_per_magnetic_atom": -13.0}, {"order": "parallel spins", "energy_meV_per_magnetic_atom": 0}, {"order": "spins opposed in half of the Co–Co pairs at 3.40 Å and none at 4.82 Å", "energy_meV_per_magnetic_atom": 15.0}]}, "structure": {"cell": {"a": 4.826, "c": 3.393}, "sites": [["Y", "2e", 0, 0.5, 0.5], ["Co", "1a", 0, 0, 0], ["Rh", "1c", 0.5, 0.5, 0]], "relaxed_in": "r²SCAN", "starting_structure": "a calculated one from the Alexandria database"}, "ground_state": {"method": "r²SCAN", "program": "dft", "energy_above_hull_meV_per_atom": 37}, "notes_on_the_results": {"notes": ["By their coarse meshes of k-points, the list's energies can be several meV off.", "Spins are parallel out to 3.39 Å, and opposed in all of the Co–Co pairs at 4.83 Å and in all at 5.90 Å. The spins form alternating (110) layers, 3.4 Å apart.", "This is the lowest state found from ten collinear starts. The list's distances and energies, per Co, are from rougher runs with fewer k-points, on the structure relaxed from parallel spins. With the two compared states relaxed and with the full k-points, this state lies 90 meV per Co below parallel spins. The list leaves out further states, from +19.0 up."]}}